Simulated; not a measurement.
{"formula": "In6GaBi2", "space_group": "C2/m", "property": "orbital make-up of the electronic states", "method": {"name": "r²SCAN+rVV10, with Löwdin's projections of the states", "program": "our DFT code", "known_error": "In our tests on 61 crystals, our DFT code and VASP agreed within 0.05 eV on a centre and 1 point on a share nine times in ten, but another choice of orbitals often changes a share by 10 to 60% of itself, and typically moves a centre by 0.1 eV, or by 0.3 for an early metal's d and 0.7 for a metal's p."}, "notes": ["Our DFT code projects the states on free atoms' orbitals, made orthogonal by Löwdin's method, and our own script averages over energy, so counts and shares are approximate.", "A shell's centre is the mean energy of the middle 80% of its filled states, over all its element's atoms, and its marks are the means around their 10% and 90% points. Its count includes its share of the bonds, so a formally empty shell has one too.", "Energies are from the Fermi level, and states are counted down to −17 eV. A shell may have gaps between its marks, so its centre is a mean and needn't be a level. Weight in a distant band can pull a mark far out, and the centre too.", "Densities of states are of both spins, and are converged to about 5%, except beside narrow peaks and in dips. Those at the Fermi level are averaged over about 0.1 eV, so beside a steep edge they take in its tail.", "The rest of the states lies in shells that aren't named, such as most elements' outer s, or in no orbital, as between the atoms.", "These states are calculated without spin–orbit coupling, which would split Bi 6p and In 5p."], "caution": "The crystal's structure or ground state is in some doubt; see the notes after the results.", "structure": {"cell": {"a": 13.069, "b": 4.388, "c": 9.93, "beta": 121.06}, "sites": [["In", "4i", 0.0163, 0, 0.6966], ["In", "4i", 0.343, 0, 0.0373], ["In", "4i", 0.3567, 0, 0.3984], ["Ga", "2a", 0, 0, 0], ["Bi", "4i", 0.341, 0, 0.7229]], "relaxed_in": "r²SCAN+rVV10", "starting_structure": "a calculated one from the Alexandria database"}, "values": {"filled_shells": {"In 5s": {"electrons_per_atom": 1.3, "centre_eV": -4.72, "lower_mark_eV": -8.2, "upper_mark_eV": -1.1}, "In 5p": {"electrons_per_atom": 1.7, "centre_eV": -3.65, "lower_mark_eV": null, "upper_mark_eV": -0.6}, "Ga 4s": {"electrons_per_atom": 1.5, "centre_eV": -5.03, "lower_mark_eV": -8.1, "upper_mark_eV": -1.1}, "Ga 4p": {"electrons_per_atom": 1.7, "centre_eV": null, "lower_mark_eV": null, "upper_mark_eV": -0.7}, "Bi 6s": {"electrons_per_atom": 1.7, "centre_eV": -10.71, "lower_mark_eV": -12.0, "upper_mark_eV": -4.8}, "Bi 6p": {"electrons_per_atom": 3.1, "centre_eV": -2.79, "lower_mark_eV": -6.5, "upper_mark_eV": -0.6}}, "states_at_the_fermi_level_per_eV_per_atom": 0.44, "mean_states_per_eV_per_atom_in_ranges_from_the_fermi_level": {"−1.5 to 0 eV": 0.46, "−0.3 to 0 eV": 0.45, "0 to 0.3 eV": 0.46, "0 to 1.5 eV": 0.46}, "shares_at_the_fermi_level_percent": {"In 5p": 41, "Bi 6p": 26, "In 5s": 19, "Ga 4p": 6, "Ga 4s": 4, "Bi 6s": 2, "the rest": 3}, "states_at_the_fermi_level_per_eV_per_atom_of_its_element": {"In 5s": 0.12, "In 5p": 0.27, "Ga 4s": 0.16, "Ga 4p": 0.24, "Bi 6s": 0.043, "Bi 6p": 0.51}}, "ground_state": {"method": "r²SCAN+rVV10", "program": "our DFT code", "energy_above_hull_meV_per_atom": 67, "magnetic_order": "none"}, "notes_on_the_results": {"notes": ["Part of Ga 4p lies far down, among the s bands, which pull its lower mark down to −9.7 eV, and can pull its centre too, which comes out at −3.63 eV, so neither is given as a value.", "Part of In 5p lies far down, among the s bands, which pull its lower mark down to −9.3 eV, so that isn't given as a value.", "Within 1.5 eV of the Fermi level the density of states, per eV and atom and averaged over about 0.1 eV, is highest (0.57) at the lower end of that range. Within 1.5 eV of the Fermi level it is lowest (0.39) at −0.80 eV.", "The remaining notes are on the crystal's structure and ground state.", "The crystal's relaxation moved far from the starting structure."]}, "run_times": {"this_property": ["Our DFT code, r²SCAN+rVV10 single point with density of states (9 atoms, 9×9×9 k-mesh, 16×16×16 k-mesh for the density of states): 1.9 min on 16 vCPUs (AMD EPYC)."]}}